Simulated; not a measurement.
{"formula": "Ba3Al3As5", "space_group": "R-3c", "property": "point defect", "of": {"defect": "K on Ba's site", "site": ["Ba", "12c", 0, 0, 0.1017]}, "method": {"name": "HSE06 supercell at one k-point, with the atoms held where r²SCAN+rVV10 left them after a search in PBEsol, and corrected for its size", "program": "VASP 6.6.1, with our DFT code for the band gap and the permittivities, and pydefect 0.10.1 for the correction"}, "notes": ["Only the nearest neighbours are listed, so longer bonds may be left out.", "The remaining notes are on the crystal's structure and ground state.", "The gap in r²SCAN+rVV10 is typically 20 to 30% too narrow, by our tests."], "caution": "Some of these results are doubtful; see the notes after them.", "values": {"host_band_gap_eV": 1.95, "stable_charges": [0, -1], "transition_levels": [{"charges": "0/-1", "above_valence_band_eV": null, "below_conduction_band_eV": null}]}, "structure": {"cell": {"a": 14.969, "c": 29.713}, "sites": [["Ba", "6a", 0, 0, 0.25], ["Ba", "12c", 0, 0, 0.1017], ["Ba", "36f", 0.0243, 0.472, 0.3272], ["Al", "18e", 0.271, 0, 0.25], ["Al", "36f", 0.0315, 0.4767, 0.0489], ["As", "18e", 0.6306, 0, 0.25], ["As", "36f", 0.0393, 0.2237, 0.9313], ["As", "36f", 0.0633, 0.1988, 0.3117]], "relaxed_in": "r²SCAN+rVV10", "starting_structure": "a measured one from the Crystallography Open Database"}, "ground_state": {"method": "r²SCAN+rVV10", "program": "our DFT code", "energy_above_hull_meV_per_atom": 0, "magnetic_order": "none"}, "notes_on_the_results": {"notes": ["Charges from +1 to −1 were calculated, in a supercell of 66 atoms whose images lie 13.1 Å apart. There, at one mean-value k-point, away from Γ, VASP relaxed eleven defect structures with PBEsol, and then, with r²SCAN+rVV10, the best at each charge that the defect held. A relaxation stops, often at its first step in the second functional, once it is predicted to gain under 4 meV more in the first or 8 meV in the second, and that gain is counted. One that runs out of steps may have up to 50 meV left. The size correction (after Kumagai and Oba) uses a static permittivity of 16.1. Of three sites it is on the one that is lowest at a charge of −1, by 0.10 and 0.44 eV in PBEsol. Its other charges were started only there, and on another site its levels may differ.", "VASP then ran HSE06 on three of the defect's structures and on the perfect cell, with the atoms held. Those are the states that were stable in r²SCAN or might become so, and the hybrid hasn't tested any other charge. The valence-band top is the perfect cell's highest level, moved by r²SCAN's step from its k-point to the true top, and the gap of 1.9 eV is HSE06's by our DFT code.", "A carrier is widely spread in the hybrid. In so small a cell its exchange with itself and the size correction then make its level too deep, so that isn't settled. In our tests such acceptors came out 0.15 to 0.35 eV deeper than measured.", "As the Fermi level rises through the gap, the defect's charge goes from 0 to −1. (0/−1) isn't settled, and came out 0.20 eV above the valence-band top and 1.75 eV below the conduction-band bottom. No positive state was found to be stable in the gap (though the crossing (+1/0) lies only 0.05 eV inside the valence band).", "Counting from the valence-band top, the study from r²SCAN+rVV10's energies, in the same gap, has (0/−1) at 0.11 eV.", "At a charge of −1, it has 6 As at 3.25 to 3.86 Å, where Ba had 6 As at 3.25 to 3.68 Å. At a charge of 0, with one unpaired electron, it has 6 As at 3.27 to 3.92 Å, where Ba had 6 As at 3.25 to 3.68 Å.", "At a charge of 0 a carrier has a wide orbital, which in so small a cell gains up to 0.07 eV too much by exchange with itself, so it may be bound that much less."], "on_the_method": {"known_error": "Only two deep acceptors' levels were checked, which were 0.06 and 0.13 eV deeper than measured."}}, "run_times": {"this_property": ["Our DFT code, r²SCAN single point, 2 runs (66 atoms): 17 s (9 k-points) and 25 s (3×3×3 k-mesh) on 16 vCPUs (AMD EPYC).", "Our DFT code, r²SCAN single point with band energies, 3 runs (66 atoms): from 31 s (16 k-points, bands at 4 k-points) to 75 s (9 k-points, bands at 25 k-points) on 16 vCPUs (AMD EPYC), summing to 2.9 min.", "Our DFT code, HSE06 single point (66 atoms, 4 k-points): 9.6 min on 32 vCPUs (AMD EPYC).", "Our DFT code, r²SCAN DFPT Γ-point phonons, permittivity and Born charges with their ground state (66 atoms, 2×2×2 k-mesh, further k-points of its own for the field's response): 7.6 min on 16 vCPUs (AMD EPYC).", "pydefect, finite-size charge corrections, 13 runs: 2 to 5 s each on 4 vCPUs, summing to 47 s.", "Its runs, timed or not, include those on the perfect crystal, and the semilocal search for the defect's structures."]}}